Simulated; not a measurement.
{"formula": "Ni6CuZn", "space_group": "P-6m2", "property": "Bader charges", "method": {"name": "r²SCAN, with Bader's analysis of the density", "program": "our DFT code", "known_error": "In our tests on over 100 crystals, our DFT code's and VASP's mean charges of an element differed by 0.01 e in the median, and by about 0.3 e at most, in perchlorates, where our DFT code's match a calculation with all the electrons."}, "notes": ["A Bader charge is not an oxidation state: in a salt it's usually smaller, and in an alloy it also counts how the atoms share the space.", "Our own script averages the atoms' charges, and gives any maximum of the density on a bond between two like atoms of a non-metal or metalloid to those atoms.", "Electrons between the atoms, as in an electride, count as an atom's unless the density has a maximum there.", "The remaining notes are on the crystal's structure and ground state.", "r²SCAN can give a metal moments that are too large, or that the real one lacks, and can choose the wrong order."], "values": {"mean_charges_e": {"Ni": -0.05, "Cu": 0.03, "Zn": 0.3}, "mean_basin_volumes_Å3": {"Ni": 11.0, "Cu": 10.7, "Zn": 10.4}}, "structure": {"cell": {"a": 4.968, "c": 4.069}, "sites": [["Ni", "3j", 0.5029, 0.4971, 0], ["Ni", "3k", 0.8325, 0.1675, 0.5], ["Cu", "1a", 0, 0, 0], ["Zn", "1d", "1/3", "2/3", 0.5]], "relaxed_in": "r²SCAN", "starting_structure": "a calculated one from the Alexandria database"}, "ground_state": {"method": "r²SCAN", "program": "our DFT code", "energy_above_hull_meV_per_atom": 49, "magnetic_order": "ferromagnetic"}, "run_times": {"this_property": ["Our DFT code, r²SCAN single point with Bader charges (8 atoms, 1,200 k-points, spin-polarised): 2.2 min on 4 vCPUs (AMD EPYC)."]}}